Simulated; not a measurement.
{"formula": "Ta2MnCoIr2Zn2", "space_group": "P-4m2", "property": "Bader charges", "method": {"name": "r²SCAN, with Bader's analysis of the density", "program": "our DFT code", "known_error": "In our tests on over 100 crystals, our DFT code's and VASP's mean charges of an element differed by 0.01 e in the median, and by about 0.3 e at most, in perchlorates, where our DFT code's match a calculation with all the electrons."}, "notes": ["A Bader charge is not an oxidation state: in a salt it's usually smaller, and in an alloy it also counts how the atoms share the space.", "Our own script averages the atoms' charges, and gives any maximum of the density on a bond between two like atoms of a non-metal or metalloid to those atoms.", "Electrons between the atoms, as in an electride, count as an atom's unless the density has a maximum there.", "The values leave out spin–orbit coupling.", "The remaining notes are on the crystal's structure and ground state.", "r²SCAN puts the magnetic metals Cr, Fe and Co too low in energy beside many of their compounds, so one that has been made can seem unstable, most of all where that element is among its competing phases.", "r²SCAN can give a metal moments that are too large, or that the real one lacks, and can choose the wrong order."], "structure": {"cell": {"a": 4.326, "c": 6.177}, "sites": [["Ta", "2g", 0, 0.5, 0.2577], ["Mn", "1a", 0, 0, 0], ["Co", "1c", 0.5, 0.5, 0.5], ["Ir", "1b", 0.5, 0.5, 0], ["Ir", "1d", 0, 0, 0.5], ["Zn", "2g", 0, 0.5, 0.7458]], "relaxed_in": "r²SCAN", "starting_structure": "a calculated one from the Open Quantum Materials Database"}, "values": {"mean_charges_e": {"Ta": 1.3, "Mn": 0.38, "Co": -0.12, "Ir": -1.67, "Zn": 0.24}, "mean_basin_volumes_Å3": {"Ta": 13.3, "Mn": 11.9, "Co": 12.3, "Ir": 20.9, "Zn": 11.4}}, "ground_state": {"method": "r²SCAN", "program": "our DFT code", "energy_above_hull_meV_per_atom": 27, "magnetic_order": "ferrimagnetic"}, "run_times": {"this_property": ["Our DFT code, r²SCAN single point with Bader charges (8 atoms, 768 k-points, spin-polarised): 2.6 min on 4 vCPUs (AMD EPYC)."]}}